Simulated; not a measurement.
{"formula": "Y12Cr5C15", "space_group": "P-62m", "property": "electric field gradients and quadrupole couplings", "method": {"name": "r²SCAN", "program": "dft", "known_error": "In our tests on 74 crystals, none a known magnet or with a U, 83 quadrupole couplings lay typically 10% from the measured ones, but small ones can be far off, and in four salts with nearly degenerate d orbitals Fe's Mössbauer splittings were mostly 1.6 to 3 times too large."}, "notes": ["The gradients are for atoms at rest. Vzz is the tensor's principal value of largest size. A coupling is the size of eQVzz/h, for the isotope's tabulated quadrupole moment Q (Stone, IAEA, INDC(NDS)-0833, 2021). A site's number counts its element's sites in the structure's order.", "The gradients are those of the magnetic state, whose order, uneven filling of the orbitals or slight distortion can give a site a gradient or an asymmetry that the structure's symmetry forbids. Where it makes a site's atoms differ, the largest is given. An NQR line leaves out the hyperfine field of that order, which would split it."], "caution": "The crystal's structure or ground state is in some doubt; see the notes after the results.", "structure": {"cell": {"a": 10.53, "c": 5.073}, "sites": [["Y", "3f", 0.2062, 0, 0], ["Y", "3f", 0.5742, 0, 0], ["Y", "6k", 0.1859, 0.4562, 0.5], ["Cr", "2c", "1/3", "2/3", 0], ["Cr", "3g", 0.8568, 0, 0.5], ["C", "3g", 0.2058, 0, 0.5], ["C", "3g", 0.5505, 0, 0.5], ["C", "3g", 0.6781, 0, 0.5], ["C", "6j", 0.1958, 0.4751, 0]], "relaxed_in": "r²SCAN", "starting_structure": "a guess, made by putting other elements into another crystal's structure, and relaxing or resizing it with learned potentials"}, "values": {"sites": {"Y1": {"Vzz_1e21_V_per_m2": -7.26, "asymmetry": 0.25}, "Y2": {"Vzz_1e21_V_per_m2": 5.19, "asymmetry": 0.43}, "Y3": {"Vzz_1e21_V_per_m2": 5.84, "asymmetry": 0.45}, "Cr1": {"Vzz_1e21_V_per_m2": 11.9, "asymmetry": 0.0, "Vzz_axis": "along c", "isotope": "53Cr", "quadrupole_coupling_size_MHz": 43.3, "highest_NQR_line_MHz": 21.7}, "Cr2": {"Vzz_1e21_V_per_m2": 12.4, "asymmetry": 0.2, "Vzz_axis": "along c", "isotope": "53Cr", "quadrupole_coupling_size_MHz": 45.0, "highest_NQR_line_MHz": 22.6}, "C1": {"Vzz_1e21_V_per_m2": 1.44, "asymmetry": 0.72}, "C2": {"Vzz_1e21_V_per_m2": -2.86, "asymmetry": 0.75}, "C3": {"Vzz_1e21_V_per_m2": -4.25, "asymmetry": 0.33}, "C4": {"Vzz_1e21_V_per_m2": -2.6, "asymmetry": 0.3}}}, "ground_state": {"method": "r²SCAN", "program": "dft", "energy_above_hull_meV_per_atom": 0, "magnetic_order": "antiferromagnetic"}, "notes_on_the_results": {"notes": ["By Löwdin's projections, Cr1's d orbitals hold 5.03 electrons, and dxy + dx²−y² − (dxz + dyz)/2 − dz² is −0.15, with z along the axis of Vzz; Cr2's d orbitals hold 5.11 electrons, and dxy + dx²−y² − (dxz + dyz)/2 − dz² is −0.25, with z along the axis of Vzz. These counts move charge from anions to cations, so they compare only between sites with like neighbours, and to about 0.03 electron. A positive imbalance makes Vzz more positive, but uneven p orbitals, which aren't counted, often outweigh it.", "At Y1, Y2, Y3, C1, C2, C3 and C4, a coarser mesh of k-points may change the gradient by up to a quarter, or by 0.04 × 10²¹ V/m² where it is small.", "The remaining notes are on the crystal's structure and ground state.", "DFT often gives a metal weak moments that the real one lacks, so this one's may not be real."]}, "run_times": {"this_property": ["r²SCAN single point with electric field gradients, 2 runs (64 atoms, spin-polarised): 4.4 min (4×4×4 k-mesh) and 4.8 min (5×5×5 k-mesh) on 16 vCPUs (AMD EPYC).", "r²SCAN single point (64 atoms, 5×5×5 k-mesh, spin-polarised): 7.1 min on 16 vCPUs (AMD EPYC).", "Together these used 4.4 vCPU-hours."]}}